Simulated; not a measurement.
{"formula": "In2O3", "space_group": "R-3c", "property": "point defect", "of": {"defect": "interstitial H"}, "method": {"name": "HSE06 supercell at one k-point, with the atoms held where r²SCAN left them after a search in PBEsol, and corrected for its size", "program": "VASP 6.6.1, with our DFT code for the band gap and the permittivities, and pydefect 0.10.1 for the correction", "known_error": "Hydrogen's levels were 0.09 eV from measured ones on average in eight semiconductors."}, "notes": ["Charges from +1 to −1 were calculated, in a supercell of 60 atoms whose images lie 9.7 Å apart. There, at one mean-value k-point, away from Γ, VASP relaxed ten defect structures with PBEsol, and then, with r²SCAN, the best at each charge that the defect held. A relaxation stops, often at its first step in the second functional, once it is predicted to gain under 4 meV more in the first or 8 meV in the second, and that gain is counted. One that runs out of steps may have up to 50 meV left. The size correction (after Kumagai and Oba) uses a static permittivity of 11.1 to 14.0 by axis.", "Only the nearest neighbours are listed, so longer bonds may be left out.", "The remaining notes are on the crystal's structure and ground state.", "The measured crystal that matches it was made under high pressure, and may be only metastable at normal pressure.", "A real form can lie above another if it is made at high pressure or temperature. DFT can also misrank two forms, as r²SCAN puts rutile above anatase, and hcp Co above bcc.", "The gap of an oxide of Zn, Cd, In or tetravalent Sn in r²SCAN is often half the real one."], "caution": "Some of these results are doubtful; see the notes after them.", "values": {"host_band_gap_eV": 2.74, "stable_charges": [1, 0], "transition_levels": [{"charges": "+1/0", "above_valence_band_eV": 2.72, "below_conduction_band_eV": 0.02, "kind": "shallow donor"}]}, "structure": {"cell": {"a": 5.508, "c": 14.561}, "sites": [["In", "12c", 0, 0, 0.143], ["O", "18e", 0.2966, 0, 0.25]], "relaxed_in": "r²SCAN", "starting_structure": "a measured one from the Crystallography Open Database"}, "ground_state": {"method": "r²SCAN", "program": "our DFT code", "energy_above_hull_meV_per_atom": 21, "magnetic_order": "none"}, "notes_on_the_results": {"notes": ["VASP then ran HSE06 on two of the defect's structures and on the perfect cell, with the atoms held. Those are the states that were stable in r²SCAN or might become so, and the hybrid hasn't tested any other charge. The valence-band top is the perfect cell's highest level, moved by r²SCAN's step from its k-point to the true top, and the gap of 2.7 eV is HSE06's by our DFT code.", "As the Fermi level rises through the gap, the defect's charge goes from +1 to 0. (+1/0) is shallow: no deeper state of its electron was found, and a hydrogen-like model with a calculated band mass of 0.2 free-electron masses binds it by roughly 0.018 eV. No negative state was found to be stable in the gap.", "Counting from the valence-band top, the study from r²SCAN's energies, in the same gap, has (+1/0) shallow, about 0.018 eV from the conduction-band bottom by a hydrogen-like model.", "At a charge of +1, it has 1 O at 0.99 Å.", "In HSE06 some of the charge is in a band at a charge of 0, so that state is left out.", "These further numbers aren't settled. A state at a charge of 0 isn't counted, since some of the charge is in a band. If it is counted, then by HSE06's own states, at +1 and 0, (+1/0) lies 1.06 eV inside the conduction band. The energy of so spread an electron depends on the cell. At its one k-point, the perfect crystal's lowest empty level lies 1.41 eV above the conduction-band bottom, and the electron gains up to 0.17 eV by exchange with itself.", "A shallow level's depth isn't the hybrid's own, since the model takes its mass and permittivity from the study in r²SCAN. HSE06 often makes so wide a gap too narrow, by a few tenths of an eV or, in the widest, by over 2 eV, so levels may lie further from one edge or both than is given, and one just inside the true gap may be missed.", "The remaining notes are on the crystal's structure and ground state.", "The crystal lies 21 meV per atom above another structure of this formula, a measured one (COD 2310009) in space group Ia-3."]}, "run_times": {"this_property": ["Our DFT code, r²SCAN single point (10 atoms, 4×4×4 k-mesh): 6 s on 4 vCPUs (Intel Xeon Platinum 8488C).", "Our DFT code, HSE06 single point with band energies, 2 runs (10 atoms, 4×4×4 k-mesh, bands at 1 k-point): 9 to 13 s each on 16 vCPUs (AMD EPYC).", "Our DFT code, r²SCAN single point with band energies (10 atoms, 196 k-points, bands at 4 k-points): 11 s on 4 vCPUs (Intel Xeon).", "Our DFT code, r²SCAN DFPT Γ-point phonons, permittivity and Born charges with their ground state (10 atoms, 5×5×5 k-mesh, further k-points of its own for the field's response): 52 s on 4 vCPUs (Intel Xeon 6975P-C).", "pydefect, finite-size charge corrections, 11 runs: 2 s each on 4 vCPUs, summing to 22 s.", "Its runs, timed or not, include those on the perfect crystal, and the semilocal search for the defect's structures."]}}